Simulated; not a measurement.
{"formula": "C6H14Mn2N2O10P2", "space_group": "P2_1/c", "property": "effective masses", "method": {"name": "r²SCAN+rVV10 without spin–orbit coupling or phonons, as the bare bands' conductivity masses, averaged over each edge's carriers at 300 K", "program": "The DFT code and BoltzTraP2 26.3.1"}, "notes": ["A carrier's mass is the harmonic mean over directions.", "The distance to the next band is the least at one k-point, among the states within 0.1 eV of the edge.", "The moments are held in their order, which a real crystal may have lost at 300 K. Another order, even of nearly the same energy, can halve or double a heavy mass.", "Values are capped at 50 mₑ. A heavier mass is only rough, and the interpolation's noise can make it far too light.", "Coordinates of k are in the reciprocal axes of the conventional cell.", "The remaining notes are on the crystal's structure and ground state.", "Without a U, the gap in r²SCAN+rVV10 of a compound with moments on an open d shell can be several times too narrow.", "r²SCAN+rVV10 can choose the wrong magnetic order, or give one to a crystal that really has none."], "caution": "Some of these results are doubtful; see the notes after them.", "structure": {"cell": {"a": 6.007, "b": 10.63, "c": 10.313, "beta": 99.07}, "sites": [["N", "4e", 0.2057, 0.0697, 0.0118], ["H", "4e", 0.0504, 0.1958, 0.1254], ["H", "4e", 0.0856, 0.6799, 0.5387], ["H", "4e", 0.0671, 0.0188, 0.8202], ["H", "4e", 0.2981, 0.0325, 0.0985], ["H", "4e", 0.3062, 0.5692, 0.3868], ["H", "4e", 0.3036, 0.137, 0.9744], ["H", "4e", 0.26, 0.7151, 0.7693], ["Mn", "4e", 0.3843, 0.1119, 0.4083], ["C", "4e", -0.0018, 0.1286, 0.0469], ["C", "4e", 0.0721, 0.5529, 0.0378], ["C", "4e", 0.1503, 0.5283, 0.4088], ["P", "4e", 0.4687, 0.6543, 0.7703], ["O", "4e", 0.0146, 0.1174, 0.382], ["O", "4e", 0.2677, 0.5655, 0.0098], ["O", "4e", 0.3827, 0.1851, 0.6009], ["O", "4e", 0.4148, 0.513, 0.7509], ["O", "4e", 0.4368, 0.2059, 0.8487]], "relaxed_in": "r²SCAN+rVV10", "starting_structure": "a measured one from the Crystallography Open Database"}, "values": {"electron_mass_mₑ": 11, "electron_masses_by_direction_mₑ": {"along a": 3.9, "normal to the ab plane": "over 50", "along b": "over 50"}, "electron_density_of_states_mass_mₑ": 11, "effective_density_of_conduction_states_at_300_K_per_cm3": 8.9e+20, "conduction_bottom_at": "zone-boundary point k = (0.5, 0, 0)", "distance_to_the_next_conduction_band_of_its_spin_eV": 0.0, "hole_mass_mₑ": 29, "hole_masses_by_direction_mₑ": {"along a": 10, "normal to the ab plane": "over 50", "along b": "over 50"}, "hole_density_of_states_mass_mₑ": 17, "effective_density_of_valence_states_at_300_K_per_cm3": 1.8e+21, "valence_top_at": "zone-boundary point k = (0.5, 0, 0)", "distance_to_the_next_valence_band_of_its_spin_eV": 0.0}, "ground_state": {"method": "r²SCAN+rVV10", "program": "dft", "energy_above_hull_meV_per_atom": 157, "magnetic_order": "antiferromagnetic"}, "notes_on_the_results": {"notes": ["Electrons, whose edge lies at the zone-boundary point k = (0.5, 0, 0): 3.91 mₑ along a, 100 normal to the ab plane and 210 along b, with a harmonic mean of 11.1. Their density-of-states mass, with all bands and valleys, is 10.8 mₑ. At the edge's own wavevector, the next band of its spin lies 0.02 eV higher. Among the states within 0.1 eV of the edge, that vertical distance falls to zero.", "Holes, whose edge lies at the zone-boundary point k = (0.5, 0, 0): 10.5 mₑ along a, 180 normal to the ab plane and 500 along b, with a harmonic mean of 29.3. Their density-of-states mass, with all bands and valleys, is 17.0 mₑ. At the edge's own wavevector, the next band of its spin lies 0.02 eV lower. Among the states within 0.1 eV of the edge, that vertical distance falls to zero.", "The gap of these bands, 2.07 eV, is well under HSE06's, 3.83, so their edges may be other states than the real ones, or have other shapes."], "on_the_method": {"known_error": "We have no test on magnets or on bands as narrow as its electrons' and holes', whose masses depend strongly on the functional, and whose real carriers often hop as small polarons."}}, "run_times": {"this_property": ["r²SCAN+rVV10 single point with band energies, 4 runs (72 atoms, 60 k-points, spin-polarised): from 64 s (bands at 30 k-points) to 6.8 min (bands at 320 k-points) on 16 vCPUs (AMD EPYC), summing to 17 min.", "BoltzTraP2, band interpolation and Boltzmann transport (72 atoms, 12 bands, 108 irreducible k-points): 3 s on 4 vCPUs (Intel Xeon).", "Together these used 4.5 vCPU-hours."]}}